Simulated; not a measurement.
{"material": "amorphous Si₅₄Al₂₆K₂₀ oxide", "family": "silicate glasses and oxynitrides", "design": {"base": "Si", "second": "Al", "second_percent": 26, "third": "K", "third_percent": 20, "fourth": null, "fourth_percent": 0, "nitrogen": 0}, "nominal_atomic_percent": {"Al": 10.12, "K": 7.78, "O": 61.09, "Si": 21.01}, "method": "The learned potential PET-MAD-S 1.6 cooled 6 melts of about 100 atoms (starting temperature 4100 to 4400 K) at 89 to 98 K/ps, with its pressure corrected to DFT's, to 45% of their starting temperature, and then to 300 K in a few ps. r²SCAN+rVV10 then relaxed each glass's atoms and volume at 0 K. Springs kept the hot anions from pairing. So fast a quench leaves more disorder than a real glass has, and the composition may really crystallise or unmix. VASP then calculated the cells in r²SCAN+rVV10 at one k-point, without spin. A cell counts as relaxed if no force is over 0.15 eV/Å. A learned potential proposes how the ions follow a strain or a field, and directions in which it slides are pinned. That can leave one cell's modulus a fifth too high. The moduli are Voigt's averages, an upper bound. Neighbours are counted within 1.32 times the cation's usual distance to its three nearest anions, and their means are over the cations. The mean bond length averages each kind of bond's median. The formation energy is from the elements' crystals and molecules, whose runs had their own cutoff and k-meshes, with no correction. The electrons' responses are plain r²SCAN's. The spectrum is of independent electrons on a finer mesh, with the empty bands raised by HSE06's shift. Tauc's line is fitted where α is 30,000 to 200,000 per cm, and no gap is given where it ends well below the cells' lowest transitions. The index is at 633 nm, from ε∞ in a finite field, with that spectrum's dispersion.", "check_against_measurements": {"summary": "Against measurements on dense films and bulk glasses of oxides and oxynitrides, this method's mean error, and its root-mean-square error in a change, were: density 1% low and 5% (45 cases); Young's modulus 18% low and 21% (29 cases); index 1% high and 3% (34 cases); dielectric constant κ 3% low and 37% (76 cases); Tauc gap 13% low and 23% (31 cases, and 1 with no value). Over amorphous materials of all sorts, they were 1% high and 2% for 50 bond lengths, and 1% high and 13% for 53 coordination numbers. No formation energy or thermal conductivity was compared.", "properties": {"density": {"bar": "met", "least_change_taken_as_resolved": "12%"}, "Young's modulus": {"bar": "missed, with an error in a change of 21% (23% among films), against a bar of 11% and 64% for predicting no change", "least_change_taken_as_resolved": "26%"}, "refractive index": {"bar": "missed, with an error in a change of 4.1% among films, against a bar of 3.5% and 19% for predicting no change", "least_change_taken_as_resolved": "7%"}, "dielectric constant κ": {"bar": "missed, with an error in a change of 37% (45% among films), against a bar of 15% and 90% for predicting no change", "least_change_taken_as_resolved": "57%"}, "Tauc gap": {"bar": "missed, with an error in a change of 23%, against a bar of 9% and 39% for predicting no change", "least_change_taken_as_resolved": "26%"}, "mean bond length": {"bar": "missed, with an error in a change of 2.7% among films, against a bar of 2% and 22% for predicting no change", "least_change_taken_as_resolved": "4%"}, "mean coordination number": {"bar": "missed, with an error in a change of 13% (15% among films), against a bar of 10% and 69% for predicting no change", "least_change_taken_as_resolved": "17%"}}}, "density_g_per_cm3": {"mean": 2.298, "standard_error": 0.041, "cells": 6}, "youngs_modulus_gpa": {"mean": 52.734, "standard_error": 1.79, "cells": 6}, "refractive_index": {"mean": 1.485, "standard_error": 0.014, "cells": 4}, "static_dielectric_constant": {"mean": 5.885, "standard_error": 0.122, "cells": 4}, "tauc_gap_ev": {"mean": 6.356, "standard_error": 0.11, "cells": 4}, "mean_coordination": {"mean": 4.679, "standard_error": 0.04, "cells": 6}, "mean_bond_length_angstrom": {"mean": 2.07, "standard_error": 0.011, "cells": 6}, "formation_energy_ev_per_atom": {"mean": -2.973, "standard_error": 0.007, "cells": 6}, "reuss_lower_bound_on_youngs_modulus_gpa": 41.166, "neighbours": {"Al": {"O": {"number": 4.131, "median_distance_angstrom": 1.758}}, "K": {"O": {"number": 7.234, "median_distance_angstrom": 2.964}}, "O": {"Al": {"number": 0.687, "median_distance_angstrom": 1.758}, "K": {"number": 0.926, "median_distance_angstrom": 2.964}, "Si": {"number": 1.371, "median_distance_angstrom": 1.623}}, "Si": {"O": {"number": 3.992, "median_distance_angstrom": 1.623}}}, "spectrum": {"note": "Near and below the gap it includes the defect states that so fast a quench leaves.", "photon_energy_ev": [5.4, 5.9, 6.4, 6.9, 7.4, 7.9, 8.4, 8.9, 9.4], "epsilon_2": [0.004, 0.012, 0.033, 0.076, 0.161, 0.29, 0.475, 0.661, 0.869]}, "notes_on_the_results": {"remarks": ["HSE06's highest filled and lowest empty levels at Γ, which may be a defect's, lie 5.17, 4.19, 5.47, 5.92 eV apart in the cells. It puts the six levels on each side of the gap 0.99 eV further apart, on average, than r²SCAN does.", "Tauc's line is fitted to the cells' mean r²SCAN spectrum of independent electrons, raised by that much, where α is 30,000 to 200,000 cm⁻¹. α first reaches 10,000 cm⁻¹ at 6.65 eV and 100,000 cm⁻¹ at 8.25 eV.", "The cells' own indices are 1.520, 1.475, 1.454, 1.488, and those cells' mean density is 2.304 g/cm³."]}, "run_times": ["melt and quench on the learned potential PET-MAD-S 1.6 (with VASP's single points, to correct its pressure), 6 runs (100 to 101 atoms): 3,431 to 6,521 s each on 4 vCPUs (AMD EPYC, Intel Xeon).", "r²SCAN+rVV10 relaxation in VASP, 6 runs (100 to 101 atoms): 536 to 1,394 s each on 16 vCPUs (AMD EPYC, Intel Xeon).", "r²SCAN response to a field in VASP, 4 runs (100 to 101 atoms): 1,096 to 2,314 s each on 16 vCPUs (AMD EPYC, Intel Xeon).", "r²SCAN+rVV10 force constants in VASP, 4 runs (100 to 101 atoms): 490 to 852 s each on 16 vCPUs (AMD EPYC, Intel Xeon).", "r²SCAN+rVV10 elastic constants in VASP, 6 runs (100 to 101 atoms): 989 to 1,390 s each on 16 vCPUs (AMD EPYC).", "HSE06 levels in VASP, 4 runs (100 to 101 atoms): 152 to 180 s each on 16 vCPUs (AMD EPYC, Intel Xeon).", "r²SCAN optical spectrum in VASP, 4 runs (100 to 101 atoms): 418 to 823 s each on 16 vCPUs (AMD EPYC, Intel Xeon).", "r²SCAN response to a field in VASP (again, by damped steps, as the Born charges had missed their sum rule) (101 atoms): 1,606 s on 16 vCPUs (Intel Xeon)."]}